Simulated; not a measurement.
{"formula": "NaAgPb2Br6", "space_group": "R3", "property": "electric field gradients and quadrupole couplings", "method": {"name": "r²SCAN+rVV10", "program": "dft", "known_error": "In our tests on 74 crystals, 83 quadrupole couplings of various elements lay typically 10% from the measured ones, and within 25% four times in five, though small ones can be far off."}, "notes": ["The gradients are for atoms at rest. Vzz is the tensor's principal value of largest size. A coupling is the size of eQVzz/h, for the isotope's tabulated quadrupole moment Q (Stone, IAEA, INDC(NDS)-0833, 2021). A site's number counts its element's sites in the structure's order.", "Spin–orbit coupling is left out, which can move the gradients at and beside Pb. In our tests it moved some heavy elements' by next to nothing, and Bi's in Bi₂Se₃ by over half.", "We haven't compared a gradient at Pb1 and Pb2 with measurement, so the known error doesn't cover it.", "The remaining notes are on the crystal's structure and ground state.", "r²SCAN+rVV10 puts Cu's and Ag's filled d levels too high, so such a compound's gap is typically 1 to 2 eV too narrow, and can close.", "With spin–orbit coupling a gap in r²SCAN+rVV10 is usually too narrow, so it needn't be nearer the real one than the gap without."], "values": {"sites": {"Na": {"Vzz_1e21_V_per_m2": 0.109, "asymmetry": 0.0, "isotope": "23Na", "quadrupole_coupling_size_MHz": 0.274, "highest_NQR_line_MHz": 0.137}, "Ag": {"Vzz_1e21_V_per_m2": 0.72, "asymmetry": 0.0}, "Pb1": {"Vzz_1e21_V_per_m2": 2.17, "asymmetry": 0.0}, "Pb2": {"Vzz_1e21_V_per_m2": 1.89, "asymmetry": 0.0}, "Br1": {"Vzz_1e21_V_per_m2": -12.6, "asymmetry": 0.69, "Vzz_axis": "at 81° to its shortest bond (to Ag)", "isotope": "79Br", "quadrupole_coupling_size_MHz": 94.2, "highest_NQR_line_MHz": 50.7}, "Br2": {"Vzz_1e21_V_per_m2": 11.7, "asymmetry": 0.43, "Vzz_axis": "at 79° to its shortest bond (to Na)", "isotope": "79Br", "quadrupole_coupling_size_MHz": 87.4, "highest_NQR_line_MHz": 45.0}}}, "structure": {"cell": {"a": 7.444, "c": 19.88}, "sites": [["Na", "3a", 0, 0, 0], ["Ag", "3a", 0, 0, 0.499], ["Pb", "3a", 0, 0, 0.1947], ["Pb", "3a", 0, 0, 0.6941], ["Br", "9b", 0.0118, 0.3725, 0.7619], ["Br", "9b", 0.024, 0.7086, 0.5937]], "relaxed_in": "r²SCAN+rVV10", "starting_structure": "a calculated one from the Alexandria database"}, "ground_state": {"method": "r²SCAN+rVV10", "program": "dft", "energy_above_hull_meV_per_atom": 36, "magnetic_order": "none"}, "notes_on_the_results": {"notes": ["By Löwdin's projections, Br1's p orbital along the axis of Vzz holds 1.91 electrons, and the two across it 1.79 each on average; Br2's p orbital along the axis of Vzz holds 1.72 electrons, and the two across it 1.88 each on average. These counts move charge from anions to cations, so they compare only between sites with like neighbours, and to about 0.03 electron. In our tests an imbalance of under 0.2 electron followed the gradient poorly."]}, "run_times": {"this_property": ["r²SCAN+rVV10 single point with electric field gradients (10 atoms, 5×5×5 k-mesh): 31 s on 4 vCPUs (AMD EPYC).", "r²SCAN+rVV10 single point (10 atoms, 5×5×5 k-mesh): 41 s on 4 vCPUs (Intel Xeon).", "Together these used 4.8 vCPU-minutes."]}}